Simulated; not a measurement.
{"formula": "Sc3FeC4", "space_group": "Immm", "property": "Bader charges", "method": {"name": "r²SCAN, with Bader's analysis of the density", "program": "our DFT code", "known_error": "In our tests on over 100 crystals, our DFT code's and VASP's mean charges of an element differed by 0.01 e in the median, and by about 0.3 e at most, in perchlorates, where our DFT code's match a calculation with all the electrons."}, "notes": ["A Bader charge is not an oxidation state: in a salt it's usually smaller, and in an alloy it also counts how the atoms share the space.", "Our own script averages the atoms' charges, and gives any maximum of the density on a bond between two like atoms of a non-metal or metalloid to those atoms.", "Electrons between the atoms, as in an electride, count as an atom's unless the density has a maximum there.", "The remaining notes are on the crystal's structure and ground state.", "r²SCAN can give a metal moments that are too large, or that the real one lacks, and can choose the wrong order."], "values": {"mean_charges_e": {"Sc": 1.65, "Fe": 0.34, "C": -1.32}, "mean_basin_volumes_Å3": {"Sc": 9.6, "Fe": 12.1, "C": 12.3}}, "structure": {"cell": {"a": 3.448, "b": 4.375, "c": 11.918}, "sites": [["Sc", "2a", 0, 0, 0], ["Sc", "4j", 0.5, 0, 0.3115], ["Fe", "2c", 0.5, 0.5, 0], ["C", "8l", 0, 0.3336, 0.3762]], "relaxed_in": "r²SCAN", "starting_structure": "a measured one from the Crystallography Open Database"}, "ground_state": {"method": "r²SCAN", "program": "our DFT code", "energy_above_hull_meV_per_atom": 0, "magnetic_order": "antiferromagnetic"}, "run_times": {"this_property": ["Our DFT code, r²SCAN single point with Bader charges (16 atoms, 576 k-points, spin-polarised): 67 s on 16 vCPUs (Intel Xeon)."]}}